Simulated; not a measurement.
{"formula": "Sc4Ru2CuZn", "space_group": "R-3m", "property": "Bader charges", "method": {"name": "r²SCAN, with Bader's analysis of the density", "program": "our DFT code", "known_error": "In our tests on over 100 crystals, our DFT code's and VASP's mean charges of an element differed by 0.01 e in the median, and by about 0.3 e at most, in perchlorates, where our DFT code's match a calculation with all the electrons."}, "notes": ["A Bader charge is not an oxidation state: in a salt it's usually smaller, and in an alloy it also counts how the atoms share the space.", "Our own script averages the atoms' charges, and gives any maximum of the density on a bond between two like atoms of a non-metal or metalloid to those atoms.", "Electrons between the atoms, as in an electride, count as an atom's unless the density has a maximum there."], "values": {"mean_charges_e": {"Sc": 1.49, "Ru": -1.99, "Cu": -1.09, "Zn": -0.87}, "mean_basin_volumes_Å3": {"Sc": 10.8, "Ru": 26.7, "Cu": 19.1, "Zn": 19.2}}, "structure": {"cell": {"a": 4.568, "c": 22.398}, "sites": [["Sc", "6c", 0, 0, 0.1234], ["Sc", "6c", 0, 0, 0.3736], ["Ru", "6c", 0, 0, 0.2495], ["Cu", "3a", 0, 0, 0], ["Zn", "3b", 0, 0, 0.5]], "relaxed_in": "r²SCAN", "starting_structure": "a calculated one from the Alexandria database"}, "ground_state": {"method": "r²SCAN", "program": "our DFT code", "energy_above_hull_meV_per_atom": 31, "magnetic_order": "none"}, "run_times": {"this_property": ["Our DFT code, r²SCAN single point with Bader charges (8 atoms, 864 k-points): 20 s on 4 vCPUs (AMD EPYC)."]}}